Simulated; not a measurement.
{"fragment": "Al(CH3)2", "formula": "AlC2H6", "covered_by": "acac*, 4 in the cell, or 2.4 a nm²", "abbreviations": {"acac": "acetylacetonate, C5H7O2"}, "face": "NiAl(110)", "about": "Part of a network of reactions for the thermal atomic layer deposition of NiAl on itself. The slab was cut from the crystal at rev-vdW-DF2's lattice (a = 2.881 Å), and is 6.2 Å thick, with its lowest 50% of atoms held and Al and Ni outermost. In rev-vdW-DF2 it had the lowest surface energy of 8 endings of 5 low-index faces that aren't polar, each in its smallest cell, at chemical potentials midway between those of the film's equilibria with its two neighbouring solids. In rev-vdW-DF2's tests of this slab with Cl, CO and an adatom, a finer k-mesh than the energies' moved an energy of adsorption by up to 0.02 eV (1.2%), a wider cell (where the site was the same) by 0.01 eV (1.1%), and more held layers by 0.04 eV (2.9%), where the percentages are of those energies' mean size.", "method": "Plane-wave PAW DFT in our DFT code. rev-vdW-DF2 made the structures and vibrations, from starts that learned potentials proposed, and r²SCAN+rVV10, optB88-vdW and RPBE are single points on those structures. optB88-vdW is close kin to rev-vdW-DF2, so their agreement shows little. RPBE has no dispersion, so it binds large fragments too weakly, to the slab and to each other. A star marks what is adsorbed. Energies are electronic, with no zero-point energy unless they say so. PET-MAD ran with D3 dispersion. The slab is Al56Ni56, with its lowest 56 atoms held, in a cell of 1.64 nm² by 25 Å, with a dipole correction. Its k-mesh is 2×2 shifted for structures and 3×3 for energies, which are extrapolated from a Gaussian smearing of 0.2 eV. Each energy had a search for lower electronic states. rev-vdW-DF2's also tested for a magnet, and the other methods have spin only where it found one. In a bond or a structure the slab's atoms are marked (s) and the layer's (l), and z is from the slab's highest atom under the layer alone. Atoms count as bonded within 1.22 times the sum of their covalent radii plus 0.1 Å, and hollows of different stacking aren't told apart. Wavenumbers are with the slab held still, so by the reduced mass the stretch of a bond to one of its atoms is too low, by up to about half where that atom is much the lighter. The layer is held still too, so the stretch of a heavy atom's bond to one of its light atoms can be several times too low. The layer's copies are spectators, and whatever the equation names is added to them. Every structure has that same count, which stay whole on the slab but are arranged anew, and its energy is taken against the layer alone, as its own search arranged it, which needn't be the lowest way. What is added can squeeze the spectators into the rest of a small cell, which can cost more than on a wide face at this coverage. Only a metal atom that is added, bare or in a complex, may bond to spectators, and not if one of its ligands is their like. Any other bond to one counts as another species, and so as another step. Whether such a layer would form, or last at a process's temperature, isn't tested here.", "the_layer_alone_in_rev-vdW-DF2": {"copies_by_their_bonds": {"O to 1 Al (×2)": 4}}, "known_errors": ["Against 9 binding energies of H, O and small molecules on Ru, Rh and Ir, derived from measurements, the mean absolute error was 0.33 eV (29% of the mean size) in rev-vdW-DF2, 0.49 (43%) in r²SCAN+rVV10, 0.33 (29%) in optB88-vdW and 0.29 (25%) in RPBE. In rev-vdW-DF2, all of them were too strong. RPBE's error is mostly that of NH₃ and two alkanes, which it binds too weakly or not at all. In rev-vdW-DF2, 7 differences between them of over 0.2 eV (0.61 on average) were 25% off, and 100% had the right sign. So rev-vdW-DF2 missed our pass mark (0.2 eV and 25%, with differences under 50% off and 85% right in sign). Trends between faces are barely tested. No measured case had a halogen, a precursor or a large ligand, or was on Mo or a compound.", "In all 26 whole reactions that were checked against tabulated enthalpies (of metal halides, carbonyls and RuO₄), all four methods put the way from the gaseous precursor to the film too far uphill, by a mean 1.6 to 1.9 eV a molecule (47% to 57% of the mean size). Their spread doesn't show this error, and how it's shared among the steps is unknown.", "That check is of clean faces. Among spectators only two values were checked, water's binding among O on Ru and CO's barrier to burning among O on Rh (with 0.44 of a layer, against the measured 0.5), and the mean absolute error was 0.18 eV (20% of the mean size) in rev-vdW-DF2, 0.33 (37%) in r²SCAN+rVV10, 0.18 (21%) in optB88-vdW and 0.27 (30%) in RPBE. These are too few for a pass.", "A lower arrangement may exist. A fragment that is no step's reactant has seldom had such a start.", "Of 161 random states and tops on covered faces, a search twice as long from another seed found one lower by over 0.1 eV for 29 (18%), by 1.12 eV at most, and only a higher one for 25. It found one for 1 of the 2 that had none.", "In 14 random cases with no spin in the narrower cells, VASP's r²SCAN+rVV10 gave the saddles' heights over their two ends within 0.008 eV of this program's on average (1.0% of their mean size), and 0.04 eV at worst."], "search": "The learned potential PET-MAD relaxed 70 starts, and then 48 changes to the lowest. Another learned potential relaxed the lowest again. DFT relaxed 4 of the proposed structures.", "reaction": "Al(solid) + 2 CH4(g) → Al(CH3)2* + H2(g)", "its_energy_eV": {"covered": {"rev-vdW-DF2": 0.05, "r²SCAN+rVV10": 0.02, "optB88-vdW": -0.21, "RPBE": 1.24, "range": "1.45 eV, 382% of their mean size (0.26 eV without RPBE)", "signs": "differ"}, "clean": {"rev-vdW-DF2": 0.21, "r²SCAN+rVV10": 0.18, "optB88-vdW": 0.07, "RPBE": 0.82}}, "rise_from_the_clean_face_eV": {"rev-vdW-DF2": -0.16, "r²SCAN+rVV10": -0.16, "optB88-vdW": -0.27, "RPBE": 0.42, "range": "0.69 eV, 273% of their mean size (0.11 eV without RPBE)", "signs": "differ, but only by RPBE's"}, "in_rev-vdW-DF2": {"bonded": "Al to 2 Al and 2 Ni; Al to a spectator's O", "bonded_on_the_clean_face": "Al to 2 Al and 2 Ni", "bonds_to_the_slab_Å": {"Al1–Ni(s)": [2.53, 2.98], "Al1–Al(s)": [2.92, 3.12]}, "own_bonds_Å": {"Al1–C2": 1.99, "C2–H3": 1.11, "C2–H4": 1.1, "C2–H5": 1.1, "Al1–C6": 1.99, "C6–H7": 1.1, "C6–H8": 1.1, "C6–H9": 1.11}, "bader_charge_e": 0.63, "bader_charges_e": {"Al1": 2.14, "C2": -0.67, "H3": -0.04, "H4": -0.02, "H5": -0.02, "C6": -0.68, "H7": -0.03, "H8": -0.01, "H9": -0.04}, "work_function_eV": {"the_layer_alone": 3.18, "with_it": 3.22}, "wavenumbers_cm-1": "71 94 103 123 145 160 201 224 260 564 574 595 642 653 721 1140 1148 1384 1390 1395 1404 2886 2897 2966 2981 2992 3030", "to_the_nearest_spectators_Å": ["Al1–O(l) 1.94", "H8–H(l) 2.32", "H7–H(l) 2.41"], "structure_Å": "Al1 0.00 0.00 1.94; C2 1.41 0.88 3.02; H3 1.09 1.00 4.08; H4 1.74 1.86 2.62; H5 2.29 0.22 3.02; C6 -0.75 -1.53 2.97; H7 -0.02 -2.34 3.07; H8 -1.65 -1.95 2.50; H9 -1.02 -1.18 3.98; Al(s) 0.95 -2.00 -0.26; Al(s) -1.47 1.44 -0.13; Ni(s) -1.39 -1.11 -0.45; Ni(s) 0.85 0.46 -0.40; O(l) -1.48 1.25 1.84; H(l) -3.80 -2.82 2.59; H(l) 0.84 -4.58 2.85"}, "notes": ["Some of the clean face's values are from a cell of another width."], "run_times": ["a search for a fragment's layers with the learned potential PET-MAD (224 atoms): 5,037 s on 16 vCPUs (AMD EPYC).", "anneals by molecular dynamics, and relaxations with a learned potential, and not DFT (168 atoms): 86 s on one shared H100.", "relaxations with a learned potential, and not DFT, 2 runs (168 to 177 atoms): 3 to 5 s each on one shared H100.", "rev-vdW-DF2 relaxation of a slab in our DFT code, 8 runs (168 to 177 atoms): 297 to 505 s each on 16 vCPUs (AMD EPYC).", "rev-vdW-DF2 single point on a slab in our DFT code, with a search for lower electronic states, 5 runs (168 to 177 atoms): 97 to 1,512 s each on 16 vCPUs (AMD EPYC, Intel Xeon).", "a search for a fragment's poses with the learned potential PET-MAD (121 atoms): 874 s on 16 vCPUs (Intel Xeon).", "a search for a fragment's poses among spectators with the learned potential PET-MAD (177 atoms): 2,105 s on 16 vCPUs (Intel Xeon).", "r²SCAN+rVV10 single point on a slab in our DFT code, with a search for lower electronic states, 2 runs (168 to 177 atoms): 258 to 484 s each on 16 vCPUs (AMD EPYC, Intel Xeon).", "optB88-vdW single point on a slab in our DFT code, with a search for lower electronic states, 2 runs (168 to 177 atoms): 89 to 328 s each on 16 vCPUs (AMD EPYC, Intel Xeon).", "RPBE single point on a slab in our DFT code, with a search for lower electronic states, 2 runs (168 to 177 atoms): 62 to 74 s each on 16 vCPUs (AMD EPYC).", "rev-vdW-DF2 force constants of an adsorbate by finite differences in our DFT code, 2 runs (177 atoms): 1,245 to 2,995 s each on 16 vCPUs (Intel Xeon)."]}